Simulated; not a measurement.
{"formula": "ZnVO3", "space_group": "P-1", "property": "electric field gradients and quadrupole couplings", "method": {"name": "r²SCAN+U (U = 1 eV on V)", "program": "dft", "known_error": "In our tests on 74 crystals, none a known magnet or with a U, 83 quadrupole couplings lay typically 10% from the measured ones, but small ones can be far off, and in four salts with nearly degenerate d orbitals Fe's Mössbauer splittings were mostly 1.6 to 3 times too large."}, "notes": ["The gradients are for atoms at rest. Vzz is the tensor's principal value of largest size. A coupling is the size of eQVzz/h, for the isotope's tabulated quadrupole moment Q (Stone, IAEA, INDC(NDS)-0833, 2021). A site's number counts its element's sites in the structure's order.", "The gradients are those of the magnetic state, whose order, uneven filling of the orbitals or slight distortion can give a site a gradient or an asymmetry that the structure's symmetry forbids. Where it makes a site's atoms differ, the largest is given. An NQR line leaves out the hyperfine field of that order, which would split it.", "The remaining notes are on the crystal's structure and ground state.", "r²SCAN+U can choose the wrong magnetic order, or give one to a crystal that really has none.", "A U can give moments to a compound with one d electron that really has none, as it does the metal SrVO₃, and VO₂, whose ions really pair.", "With a U, an order of the d orbitals can distort a crystal far more than it really does."], "caution": "Some of these results are doubtful; see the notes after them.", "values": {"sites": {"Zn": {"Vzz_1e21_V_per_m2": -7.24, "asymmetry": 0.36, "isotope": "67Zn", "quadrupole_coupling_size_MHz": 21.3, "highest_NQR_line_MHz": 6.25}, "V": {"Vzz_1e21_V_per_m2": 4.51, "asymmetry": 0.36, "Vzz_axis": "at 13° to its shortest bond (to O)", "isotope": "51V", "quadrupole_coupling_size_MHz": 5.67, "highest_NQR_line_MHz": 1.2}, "O1": {"Vzz_1e21_V_per_m2": 3.21, "asymmetry": 0.47, "isotope": "17O", "quadrupole_coupling_size_MHz": 1.99, "highest_NQR_line_MHz": 0.573}, "O2": {"Vzz_1e21_V_per_m2": -3.57, "asymmetry": 0.69, "isotope": "17O", "quadrupole_coupling_size_MHz": 2.21, "highest_NQR_line_MHz": 0.616}, "O3": {"Vzz_1e21_V_per_m2": 3.02, "asymmetry": 0.91, "isotope": "17O", "quadrupole_coupling_size_MHz": 1.87, "highest_NQR_line_MHz": 0.502}}}, "structure": {"cell": {"a": 4.925, "b": 5.081, "c": 5.422, "alpha": 96.04, "beta": 113.23, "gamma": 117.38}, "sites": [["Zn", "2i", 0.2326, 0.1368, 0.3906], ["V", "2i", 0.3058, 0.6642, 0.9563], ["O", "2i", 0.1335, 0.4384, 0.2168], ["O", "2i", 0.242, 0.2747, 0.754], ["O", "2i", 0.4864, 0.0783, 0.2212]], "relaxed_in": "r²SCAN+U (U = 1 eV on V)", "starting_structure": "a calculated one from the Open Quantum Materials Database"}, "ground_state": {"method": "r²SCAN+U", "program": "dft", "energy_above_hull_meV_per_atom": 16, "magnetic_order": "ferromagnetic", "kind_of_order_is_decided_in_this_method": false}, "notes_on_the_results": {"notes": ["By Löwdin's projections, V's d orbitals hold 3.17 electrons, and dxy + dx²−y² − (dxz + dyz)/2 − dz² is +0.52, with z along the axis of Vzz. These counts move charge from anions to cations, so they compare only between sites with like neighbours, and to about 0.03 electron. A positive imbalance makes Vzz more positive, but uneven p orbitals, which aren't counted, often outweigh it.", "Where the asymmetry is near 1, Vzz's sign and axis say little.", "The remaining notes are on the crystal's structure and ground state.", "The crystal's relaxation began in space group R-3 with 10 atoms in the primitive cell, and didn't keep that symmetry.", "Another structure of this formula, one built by analogy with a form of MgVO₃, in space group Cmcm, lies 11 meV per atom below the crystal.", "The magnetic order is undecided, since the lowest states are too close to rank with confidence.", "The electrons with a U may settle in several states, and this is the lowest that a search found in this cell."]}, "run_times": {"this_property": ["r²SCAN+U single point with electric field gradients (10 atoms, 384 k-points, spin-polarised): 32 s on 16 vCPUs (AMD EPYC).", "r²SCAN+U single point (10 atoms, 384 k-points, spin-polarised): 26 s on 16 vCPUs (AMD EPYC).", "Together these used 15 vCPU-minutes."]}}